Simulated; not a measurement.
{"formula": "SrRh2F11", "space_group": "I4/mcm", "property": "Bader charges", "method": {"name": "r²SCAN, with Bader's analysis of the density", "program": "our DFT code", "known_error": "In our tests on over 100 crystals, our DFT code's and VASP's mean charges of an element differed by 0.01 e in the median, and by about 0.3 e at most, in perchlorates, where our DFT code's match a calculation with all the electrons."}, "notes": ["Sites are numbered by element in the order of the structure's list, and are given only where an element's atoms differ by 0.05 e or more.", "A Bader charge is not an oxidation state: in a salt it's usually smaller, and in an alloy it also counts how the atoms share the space.", "Our own script averages the atoms' charges, and gives any maximum of the density on a bond between two like atoms of a non-metal or metalloid to those atoms.", "The remaining notes are on the crystal's structure and ground state.", "r²SCAN can choose the wrong magnetic order, or give one to a crystal that really has none."], "caution": "The crystal's structure or ground state is in some doubt; see the notes after the results.", "values": {"mean_charges_e": {"Sr": 1.79, "Rh": 2.18, "F": -0.56}, "charges_of_unlike_sites_e": {"F1": -0.57, "F2": -0.47, "F3": -0.58}, "mean_basin_volumes_Å3": {"Sr": 17.1, "Rh": 10.0, "F": 14.5}}, "structure": {"cell": {"a": 8.948, "c": 10.621}, "sites": [["Sr", "4a", 0, 0, 0.25], ["Rh", "8h", 0.1573, 0.6573, 0], ["F", "4d", 0, 0.5, 0], ["F", "8h", 0.3017, 0.8017, 0], ["F", "32m", 0.0551, 0.2339, 0.3746]], "relaxed_in": "r²SCAN", "starting_structure": "a calculated one from the Alexandria database"}, "ground_state": {"method": "r²SCAN", "program": "our DFT code", "energy_above_hull_meV_per_atom": 20, "magnetic_order": "ferromagnetic", "kind_of_order_is_decided_in_this_method": false}, "notes_on_the_results": {"notes": ["The basins leave out 8% of the cell, where the density is under 0.001 electrons per bohr³.", "The remaining notes are on the crystal's structure and ground state.", "The magnetic order is undecided, since no other order was obtained on this structure.", "A distortion to a lower symmetry shifts atoms by up to 0.06 Å, which is averaged out in the structure that is given.", "Without a U, the gap in r²SCAN of a compound with moments on an open d shell can be several times too narrow.", "The ground state leaves out spin–orbit coupling, which is strong on Rh, and can change or remove the moments, and with them the order and any gap."]}, "run_times": {"this_property": ["Our DFT code, r²SCAN single point with Bader charges (28 atoms, 105 k-points, spin-polarised): 11 min on 32 vCPUs (AMD EPYC)."]}}